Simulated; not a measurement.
{"formula": "BaCeS3", "space_group": "Pnma", "property": "spin–orbit splittings at the band edges", "method": {"name": "r²SCAN with spin–orbit coupling", "program": "dft", "known_error": "In our tests on 11 semiconductors with no atom heavier than tellurium, r²SCAN's split-off energies were typically 5% under the measured ones (in Carrier and Wei, arXiv:cond-mat/0403409), while its gaps are usually too narrow, and its spin splittings have had only one test against measurement (Sakano et al., arXiv:1205.3005)."}, "notes": ["The bands, and so the gap, were made self-consistent with spin–orbit coupling, with no atom moved.", "The crystal has an inversion, which with time reversal keeps every level twofold, so no band's spins are split.", "Coordinates of k are in the reciprocal axes of the conventional cell.", "The remaining notes are on the crystal's structure and ground state.", "r²SCAN leaves the 4f electron of trivalent Ce at the Fermi level, which can make an insulator a metal. A partly filled 4f shell has several states in r²SCAN, and a calculation can end in one that is up to 0.1 eV per atom above the lowest.", "The gap in r²SCAN+rVV10 is typically 20 to 30% too narrow, by our tests."], "caution": "The crystal's structure or ground state is in some doubt; see the notes after the results.", "values": {"r²SCAN_gap_without_the_coupling_eV": 1.37, "r²SCAN_gap_with_the_coupling_eV": 1.25, "valence_top_at": "near k = (0.25, 0, 0)", "conduction_bottom_at": "Γ", "valence_spin_splitting_meV": 0, "valence_spin_splitting_coefficient_α_eV_Å": 0, "conduction_spin_splitting_meV": 0, "conduction_spin_splitting_coefficient_α_eV_Å": 0}, "structure": {"cell": {"a": 7.536, "b": 10.393, "c": 7.211}, "sites": [["Ba", "4c", 0.065, 0.25, 0.4813], ["Ce", "4a", 0, 0, 0], ["S", "4c", 0.4764, 0.25, 0.5922], ["S", "8d", 0.2012, 0.5484, 0.6989]], "relaxed_in": "r²SCAN+rVV10", "starting_structure": "a calculated one from the Alexandria database"}, "ground_state": {"method": "r²SCAN+rVV10", "program": "dft", "energy_above_hull_meV_per_atom": 19, "magnetic_order": "none"}, "notes_on_the_results": {"notes": ["Without the coupling, neither edge is a threefold level that lies clear of the other bands, so no split-off energy is given.", "The remaining notes are on the crystal's structure and ground state.", "Its Ce comes out tetravalent, with no moment, which is doubtful in a compound without N, O, F or Cl: in our tests Ce was trivalent in all 30 such compounds that had a gap and a measured structure, though most of their formulas ask for that. So the real crystal, if it exists, may have moments on Ce, and then a narrower gap or none, whatever the method's usual error."]}, "run_times": {"this_property": ["r²SCAN single point, 2 runs (20 atoms): 30 s (24 k-points) and 53 s (72 k-points) on 4 vCPUs (Intel Xeon).", "r²SCAN single point with band energies, 2 runs (20 atoms, 24 k-points): 7 s (bands at 16 k-points) and 12 s (bands at 43 k-points) on 16 vCPUs (AMD EPYC).", "r²SCAN+SOC single point with band energies (20 atoms, 24 k-points, with a search for the band edges over many further k-points): 29 s on 16 vCPUs (AMD EPYC).", "Together these used 18 vCPU-minutes."]}}